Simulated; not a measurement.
{"formula": "BaGaBi", "space_group": "P3m1", "property": "a calculation that gave no result", "of": {"calculation": "an absorption spectrum with spin–orbit coupling", "settings": {"gap": "HSE06", "wavelength": 589, "thickness": 500}}, "method": {"name": "an absorption spectrum with spin–orbit coupling, for the crystal as relaxed in r²SCAN+rVV10", "program": "dft"}, "notes": ["The remaining notes are on the crystal's structure and ground state.", "The ground state's two gaps alone don't show whether spin–orbit coupling has inverted the bands.", "Without spin–orbit coupling, the gap in r²SCAN+rVV10 of a compound of Pb, Bi or Po can be far wider than the real one, as it is in PbTe and Bi₂Te₃.", "With spin–orbit coupling a gap in r²SCAN+rVV10 is usually too narrow, unless the bands are inverted, so it needn't be nearer the real one than the gap without."], "structure": {"cell": {"a": 4.673, "c": 5.29}, "sites": [["Ba", "1a", 0, 0, 0], ["Ga", "1b", "1/3", "2/3", 0.3515], ["Bi", "1c", "2/3", "1/3", 0.558]], "relaxed_in": "r²SCAN+rVV10", "starting_structure": "a calculated one from the Alexandria database"}, "ground_state": {"method": "r²SCAN+rVV10", "program": "dft", "energy_above_hull_meV_per_atom": 59, "magnetic_order": "none"}, "notes_on_the_results": {"notes": ["With spin–orbit coupling r²SCAN's bands have no gap, against 0.32 eV without it, and a metal's spectrum with the coupling hasn't been set up here."]}, "run_times": {"this_calculation": ["r²SCAN single point, 2 runs (3 atoms): 4 s (5×5×5 k-mesh) and 8 s (448 k-points) on 4 vCPUs (AMD EPYC).", "r²SCAN single point with band energies, 5 runs (3 atoms, 288 k-points): from 7 s (bands at 15 k-points) to 14 s (bands at 132 k-points) on 4 vCPUs (AMD EPYC), summing to 47 s.", "r²SCAN+SOC single point with band energies (3 atoms, 144 k-points, with a search for the band edges over many further k-points): 12 s on 4 vCPUs (AMD EPYC).", "Together these used 4.7 vCPU-minutes."]}}